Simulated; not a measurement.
{"formula": "Ba6Rh2Ag", "space_group": "P-31m", "property": "electric field gradients and quadrupole couplings", "method": {"name": "r²SCAN", "program": "dft", "known_error": "In our tests on 74 crystals, none a known magnet or with a U, 83 quadrupole couplings lay typically 10% from the measured ones, but small ones can be far off, and in four salts with nearly degenerate d orbitals Fe's Mössbauer splittings were mostly 1.6 to 3 times too large."}, "notes": ["The gradients are for atoms at rest. Vzz is the tensor's principal value of largest size. A coupling is the size of eQVzz/h, for the isotope's tabulated quadrupole moment Q (Stone, IAEA, INDC(NDS)-0833, 2021).", "The gradients are those of the magnetic state, whose order, uneven filling of the orbitals or slight distortion can give a site a gradient or an asymmetry that the structure's symmetry forbids. Where it makes a site's atoms differ, the largest is given. An NQR line leaves out the hyperfine field of that order, which would split it."], "caution": "Some of these results are doubtful; see the notes after them.", "structure": {"cell": {"a": 7.803, "c": 7.649}, "sites": [["Ba", "6k", 0.3513, 0, 0.2239], ["Rh", "2c", "1/3", "2/3", 0], ["Ag", "1b", 0, 0, 0.5]], "relaxed_in": "r²SCAN", "starting_structure": "a calculated one from the Alexandria database"}, "values": {"sites": {"Ba": {"Vzz_1e21_V_per_m2": 5.12, "asymmetry": 0.95, "Vzz_axis": "at 86° to its shortest bond (to Rh)", "isotope": "137Ba", "quadrupole_coupling_size_MHz": 29.2, "highest_NQR_line_MHz": 16.6}, "Rh": {"Vzz_1e21_V_per_m2": -1.6, "asymmetry": 0.0}, "Ag": {"Vzz_1e21_V_per_m2": -0.31, "asymmetry": 0.0}}}, "ground_state": {"method": "r²SCAN", "program": "dft", "energy_above_hull_meV_per_atom": 21, "magnetic_order": "ferromagnetic", "kind_of_order_is_decided_in_this_method": false}, "notes_on_the_results": {"notes": ["At Rh and Ag, a coarser mesh of k-points may change the gradient by up to a quarter, or by 0.04 × 10²¹ V/m² where it is small.", "Where the asymmetry is near 1, Vzz's sign and axis say little.", "The remaining notes are on the crystal's structure and ground state.", "The magnetic order is undecided, since no order with opposed spins was tried. DFT often gives a metal weak moments that the real one lacks, so this one's may not be real."]}, "run_times": {"this_property": ["r²SCAN single point with electric field gradients, 2 runs (9 atoms, spin-polarised): 1.7 min (576 k-points) and 2.5 min (1,200 k-points) on 16 vCPUs (AMD EPYC)."]}}